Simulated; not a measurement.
{"formula": "RuRhIn2", "space_group": "Fm-3m", "property": "relaxed structure and formation energy", "method": {"name": "r²SCAN", "program": "dft", "known_error": "On alloys and other crystals with few anions or none in our tests, it missed measured formation enthalpies by 0.05 eV per atom and volumes by 1.5% on average. Its competing phases and elements may have used any of our builds. Put on one zero, their energies agreed within 0.13 meV per atom in nine of ten, but about one magnetic run in fifty ended in another state."}, "notes": ["A learned potential took the relaxation's first steps, and DFT finished it. No distortion of lower symmetry was looked for, except any that an order of spins or orbitals brings, so the crystal may be unstable against one.", "The hull is built from a list of measured and predicted phases of these elements, in the same method. Most of those were relaxed by a learned potential and then loosely by DFT, which in a few left the potential's cell as it was.", "In our tests the cohesive energies of 22 transition metals missed by 0.4 eV per atom on average, and a compound carries its elements' errors in proportion.", "The states at the Fermi level are averaged over about 0.1 eV.", "The formation energy is relative to hcp Ru, fcc Rh and tetragonal In.", "Our list of phases has no other structure of this formula, so none was compared."], "structure": {"cell": {"a": 6.4}, "sites": [["Ru", "4a", 0, 0, 0], ["Rh", "4b", 0.5, 0.5, 0.5], ["In", "8c", 0.25, 0.25, 0.25]], "relaxed_in": "r²SCAN", "before_relaxation": {"source": "a calculated one from the Alexandria database", "space_group": "Fm-3m", "cell": {"a": 6.462}, "sites": [["Ru", "4a", 0, 0, 0], ["Rh", "4b", 0.5, 0.5, 0.5], ["In", "8c", 0.25, 0.25, 0.25]]}}, "values": {"formation_energy_eV_per_atom": -0.287, "energy_above_hull_meV_per_atom": 59, "cohesive_energy_eV_per_atom": 4.42, "band_gap_eV": 0.0, "states_at_fermi_level_per_eV_per_atom": 0.31, "unenhanced_sommerfeld_coefficient_mJ_per_K2_per_mol_of_atoms": 0.74, "density_g_per_cm3": 10.99, "volume_Å3_per_atom": 16.38, "magnetic_order": "none", "dimensions_of_bonding": 3, "is_polar": false, "nearest_neighbours_Å": {"Rh–In": 2.77, "Ru–In": 2.77}, "neighbours": {"Ru": "8 In at 2.77 Å and 6 Rh at 3.20 Å", "Rh": "8 In at 2.77 Å and 6 Ru at 3.20 Å", "In": "4 Rh at 2.77 Å, 4 Ru at 2.77 Å and 6 In at 3.20 Å"}, "lowest_mixture_of_other_formulas": [{"formula": "Rh5In6", "space_group": "P-3m1", "share_of_atoms": 0.55, "formation_energy_eV_per_atom": -0.512, "structure_is_from": "our own calculations"}, {"formula": "RuIn3", "space_group": "P4_2/mnm", "share_of_atoms": 0.267, "formation_energy_eV_per_atom": -0.243, "structure_is_from": "the Materials Project"}, {"formula": "Ru", "share_of_atoms": 0.183}], "energy_above_that_mixture_meV_per_atom": 59}, "notes_on_the_results": {"notes": ["The relaxed crystal is itself among the listed phases, one built by analogy with a form of RuRhAl₂.", "No lower state came from starting with parallel or opposed spins."]}, "run_times": {"relaxation_and_ground_state": ["The learned potential PET-MAD, first guess at the structure, which DFT may not use (4 atoms): 20 s on 4 vCPUs (AMD EPYC).", "r²SCAN single point, 7 runs: from 4 s (4 atoms, 8×8×8 k-mesh, light settings) to 10 s (8 atoms, 256 k-points, spin-polarised, light settings) on 4 vCPUs (AMD EPYC), summing to 45 s.", "r²SCAN relaxation, 2 runs (4 atoms, 4 steps): 6 s (8×8×8 k-mesh) and 11 s (15×15×15 k-mesh) on 4 vCPUs (AMD EPYC).", "r²SCAN single point with band energies (4 atoms, 9×9×9 k-mesh, bands at 132 k-points): 7 s on 4 vCPUs (AMD EPYC).", "Together these used 5.9 vCPU-minutes."]}}